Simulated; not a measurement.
{"formula": "Ag3SbSe4", "space_group": "Pmn2_1", "property": "point defect", "of": {"defect": "Sb on Ag's site", "site_is_one_of": [["Ag", "2a", 0, 0.1641, 0], ["Ag", "4b", 0.203, 0.2804, 0.3669]]}, "method": {"name": "HSE06 supercell at one k-point, with the atoms held where r²SCAN+rVV10 left them after a search in PBEsol, and corrected for its size", "program": "VASP 6.6.1, with our DFT code for the band gap and the permittivities, and pydefect 0.10.1 for the correction"}, "notes": ["Charges from +4 to +2 were calculated, in a supercell of 48 atoms whose images lie 10.2 Å apart. There, at one mean-value k-point, away from Γ, VASP relaxed eleven defect structures with PBEsol, and then, with r²SCAN+rVV10, the best at each charge that the defect held. A relaxation stops, often at its first step in the second functional, once it is predicted to gain under 4 meV more in the first or 8 meV in the second, and that gain is counted. One that runs out of steps may have up to 50 meV left. The size correction (after Kumagai and Oba) uses a static permittivity of 11.6 to 12.3 by axis, from our DFT code's perturbation theory with r²SCAN. That functional gives this crystal a direct gap of only 0.37 eV, so the permittivity is a rough one, from a coarse k-mesh that avoids the points of high symmetry.", "VASP then ran HSE06 on one of the defect's structures and on the perfect cell, with the atoms held. Those are the states that were stable in r²SCAN or might become so, and the hybrid hasn't tested any other charge. The valence-band top is the perfect cell's highest level, moved by r²SCAN's step from its k-point to the true top, and the gap of 0.9 eV is HSE06's by our DFT code. These values leave out spin–orbit coupling, which hardly changes the ground state's gap.", "Only the nearest neighbours are listed, so longer bonds may be left out.", "A shallow level's depth isn't the hybrid's own, since the model takes its mass and permittivity from the study in r²SCAN.", "The remaining notes are on the crystal's structure and ground state.", "r²SCAN+rVV10 puts Cu's and Ag's filled d levels too high, so such a compound's gap is typically 0.6 to 1.1 eV too narrow, and can close."], "caution": "Some of these results are doubtful; see the notes after them.", "structure": {"cell": {"a": 8.137, "b": 7.531, "c": 6.805}, "sites": [["Ag", "2a", 0, 0.1641, 0], ["Ag", "4b", 0.203, 0.2804, 0.3669], ["Sb", "2a", 0, 0.8039, 0.3981], ["Se", "2a", 0, 0.0964, 0.5783], ["Se", "2a", 0, 0.8192, 0.0285], ["Se", "4b", 0.2454, 0.6238, 0.5025]], "relaxed_in": "r²SCAN+rVV10", "starting_structure": "a guess, made by putting other elements into another crystal's structure, and relaxing or resizing it with learned potentials"}, "values": {"host_band_gap_eV": 0.88, "stable_charges": [2, 1, 0], "further_charges_may_be_stable": true, "transition_levels": [{"charges": "+2/+1", "above_valence_band_eV": 0.82, "below_conduction_band_eV": 0.06, "kind": "shallow donor"}, {"charges": "+1/0", "above_valence_band_eV": 0.86, "below_conduction_band_eV": 0.01, "kind": "shallow donor"}]}, "ground_state": {"method": "r²SCAN+rVV10", "program": "our DFT code", "energy_above_hull_meV_per_atom": 46, "magnetic_order": "none"}, "notes_on_the_results": {"notes": ["From another starting structure this defect rearranged the whole cell, so a lower form exists, its energies are upper limits, and its levels may be wrong.", "As the Fermi level rises through the gap, the defect's charge goes from +2 to +1, then 0. (+2/+1) is shallow: no supercell had that charge, and a hydrogen-like model with a calculated band mass of 0.15 free-electron masses binds it by roughly 0.058 eV. (+1/0) is shallow: no supercell had that charge, and a hydrogen-like model with a calculated band mass of 0.15 free-electron masses binds it by roughly 0.015 eV. No negative state was found to be stable in the gap.", "Counting from the valence-band top, the study from r²SCAN+rVV10's energies, in the same gap, has (+2/+1) shallow, about 0.058 eV from the conduction-band bottom by a hydrogen-like model; (+1/0) shallow, about 0.015 eV from the conduction-band bottom by a hydrogen-like model.", "At a charge of +2, it has 4 Se at 2.71 to 2.89 Å, where Ag had 4 Se at 2.61 to 2.91 Å and 2 Ag at 3.12 Å (of which 2 Ag are now 3.34 to 3.96 Å away), and lies 0.5 Å off the site.", "It didn't settle on every site, so a lower one may have been missed. No run was made at a charge of +1 and 0, so a deeper state there isn't ruled out. No run was made at a negative charge, since the search stops where PBEsol shows no level of the defect's own for more electrons, so such a state isn't ruled out.", "The remaining notes are on the crystal's structure and ground state.", "The crystal's relaxation moved far from the starting structure.", "The ground state's band edges weren't searched for again with spin–orbit coupling, so its gap with that may be too wide."], "on_the_method": {"known_error": "This sort of defect wasn't checked systematically, but donors' levels deeper than 0.1 eV were 0.3 eV from measured ones on average, and anion vacancies' 0.5 eV."}}, "run_times": {"this_property": ["Our DFT code, r²SCAN single point, 2 runs (16 atoms): 21 s (24 k-points) and 41 s (96 k-points) on 4 vCPUs (AMD EPYC).", "Our DFT code, r²SCAN single point with band energies (16 atoms, 54 k-points, bands at 63 k-points): 28 s on 16 vCPUs (AMD EPYC).", "Our DFT code, r²SCAN single point with band energies, 2 runs (16 atoms, 54 k-points): 34 s (bands at 9 k-points) and 35 s (bands at 7 k-points) on 4 vCPUs (AMD EPYC).", "Our DFT code, HSE06 single point with band energies (16 atoms, 36 k-points, bands at 2 k-points): 5.0 min on 16 vCPUs (AMD EPYC).", "Our DFT code, HSE06 single point (16 atoms, 36 k-points): 5.2 min on 16 vCPUs (AMD EPYC).", "Our DFT code, r²SCAN single point with band energies (16 atoms, 54 k-points, bands at 4 k-points): 24 s on 4 vCPUs (AMD EPYC).", "Our DFT code, r²SCAN DFPT permittivity and Born charges with their ground state (16 atoms, 24 k-points): 6.6 min on 16 vCPUs (AMD EPYC).", "Our DFT code, r²SCAN DFPT Γ-point phonons with their ground state (16 atoms, 24 k-points): 52 min on 16 vCPUs (AMD EPYC).", "pydefect, finite-size charge corrections, 13 runs: 2 to 3 s each on 4 vCPUs, summing to 36 s.", "Its runs, timed or not, include those on the perfect crystal, and the semilocal search for the defect's structures."]}}